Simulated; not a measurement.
{"formula": "Na5MoO4N", "space_group": "Cmcm", "property": "dielectric response", "method": {"name": "r²SCAN perturbation theory, at 0 K", "program": "dft"}, "notes": ["The indices and the reflectance, at normal incidence, hold well below the gap and above the vibrations, and the polarisability is by Clausius and Mossotti's relation. A single permittivity is a mean over directions, and the single index and the reflectance follow from the mean electronic permittivity. The principal indices are listed lowest first, and the birefringence is their spread.", "Tensors have x along a and y in the plane of a and b, and a Born tensor is that of the atom at its site's listed position, with a row for each direction of the field. An element's sites are numbered in the structure's order.", "The listed frequencies are harmonic, at Γ and transverse, with each degenerate set given once, and a negative one is imaginary. Stability away from Γ wasn't calculated.", "The remaining notes are on the crystal's structure and ground state.", "The gap in r²SCAN is typically 20 to 30% too narrow, by our tests."], "caution": "Some of these results are doubtful; see the notes after them.", "values": {"static_permittivity": null, "electronic_permittivity": 3.09, "ionic_permittivity": null, "refractive_index": 1.76, "principal_refractive_indices": [1.753, 1.755, 1.767], "birefringence": 0.014, "reflectance_below_the_gap": 0.076, "electronic_polarisability_Å3_per_formula_unit": 14.7, "static_permittivity_tensor": null, "electronic_permittivity_tensor": [[3.12, 0, 0], [0, 3.08, 0], [0, 0, 3.07]], "born_charges_e": [{"site": "Na1", "mean": 1.01, "tensor": [[0.68, 0, 0], [0, 1.13, -0.01], [0, -0.2, 1.22]]}, {"site": "Na2", "mean": 1.13, "tensor": [[1.16, 0, 0], [0, 0.91, 0.13], [0, 0.05, 1.32]]}, {"site": "Na3", "mean": 0.99, "tensor": [[1.15, 0.21, 0], [-0.05, 1.15, 0], [0, 0, 0.68]]}, {"site": "Mo", "mean": 4.03, "tensor": [[4.77, 0, 0], [0, 2.85, 0], [0, 0, 4.48]]}, {"site": "O", "mean": -1.89, "tensor": [[-2.26, 0.5, 0.84], [0.52, -1.21, -0.44], [0.85, -0.52, -2.2]]}, {"site": "N", "mean": -1.73, "tensor": [[-1.04, 0, 0], [0, -3.26, 0], [0, 0, -0.9]]}], "infrared_active_frequencies_cm-1": [-40, 72, 106, 134, 159, 175, 198, 214, 229, 239, 246, 272, 279, 279, 313, 323, 333, 373, 392, 417, 423, 431, 515, 523, 544, 663, 944], "permittivity_that_each_adds": null, "other_optical_frequencies_cm-1": [69, 100, 105, 105, 140, 152, 159, 169, 178, 182, 188, 207, 221, 231, 235, 235, 248, 266, 272, 281, 292, 325, 341, 368, 368, 388, 411, 417, 433, 460, 464, 499, 545, 655, 662, 942], "highest_polar_longitudinal_frequency_cm-1": 987}, "structure": {"cell": {"a": 9.766, "b": 5.772, "c": 10.647}, "sites": [["Na", "4a", 0, 0, 0], ["Na", "8e", 0.3095, 0, 0], ["Na", "8g", 0.1883, 0.142, 0.25], ["Mo", "4c", 0, 0.7082, 0.25], ["O", "16h", 0.1376, 0.1958, 0.6274], ["N", "4c", 0, 0.4069, 0.25]], "relaxed_in": "r²SCAN", "starting_structure": "a calculated one from the Materials Project"}, "ground_state": {"method": "r²SCAN", "program": "dft", "energy_above_hull_meV_per_atom": 0, "magnetic_order": "none"}, "notes_on_the_results": {"notes": ["The static permittivity is too unsure to count as a result. A vibration at Γ is imaginary, at 40i cm⁻¹, so in r²SCAN the crystal would distort, unless zero-point motion or heat holds it. The ions' response holds only at a minimum. Moving the atoms along the vibration at 40i cm⁻¹ would lower the space group to Cmc2_1. From the electrons and the real vibrations alone, the static permittivity would be 9.54 along a, 9.27 along b and 9.20 along c, with a mean of 9.34. That leaves out a polar vibration that came out imaginary or at zero, so a real crystal's value may be far higher for a field along that vibration's dipole.", "The lowest optical vibration's kinetic energy is 67% Na, 17% N and 10% O, and the highest one's 85% N and 11% Mo.", "By site, the lowest vibration's kinetic energy is 59% Na1, 17% N and 10% O.", "The structure's symmetry forbids piezoelectricity."], "on_the_method": {"known_error": "In our tests against measurements, in r²SCAN, electronic permittivities under 5, in transition metals' compounds, were typically 10% off (4 crystals)."}}, "run_times": {"this_property": ["r²SCAN DFPT Γ-point phonons, permittivity and Born charges with their ground state (22 atoms, 32 k-points, further k-points of its own for the field's response): 42 s on 16 vCPUs (AMD EPYC)."]}}